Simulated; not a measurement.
{"formula": "Sr2ScPt3Ge4", "space_group": "P-4m2", "property": "plasma frequency and Fermi velocity", "method": {"name": "r²SCAN", "program": "The DFT code and BoltzTraP2 26.3.1", "known_error": "In our tests on 28 metals, its plasma frequencies missed the measured ones by 13% in the median and were mostly too high, most of all in the magnets Fe and FeSn, at 1.7 and 2.6 times the measured."}, "notes": ["BoltzTraP2 interpolated the bands from 252 irreducible k-points. The sums over the Fermi surface are at 300 K, without spin–orbit coupling. The plasma frequency is Drude's, unscreened. All electrons are taken to have one mean free path λ, which isn't calculated. Correlations that make electrons heavier are left out."], "values": {"plasma_frequency_eV": 3.99, "rms_fermi_velocity_1e5_m_per_s": 5.26, "resistivity_times_mean_free_path_1e-16_ohm_m2": 17.2, "lowest_plasma_frequency_eV": 2.84, "highest_plasma_frequency_eV": 4.45, "resistivity_times_mean_free_path_along_best_axis_1e-16_ohm_m2": 13.8, "resistivity_times_mean_free_path_along_worst_axis_1e-16_ohm_m2": 33.9}, "structure": {"cell": {"a": 4.356, "c": 10.825}, "sites": [["Sr", "2g", 0, 0.5, 0.2589], ["Sc", "1a", 0, 0, 0], ["Pt", "1b", 0.5, 0.5, 0], ["Pt", "2g", 0, 0.5, 0.6162], ["Ge", "1c", 0.5, 0.5, 0.5], ["Ge", "1d", 0, 0, 0.5], ["Ge", "2g", 0, 0.5, 0.8527]], "relaxed_in": "r²SCAN", "starting_structure": "a calculated one from the Alexandria database"}, "ground_state": {"method": "r²SCAN", "program": "dft", "energy_above_hull_meV_per_atom": 100, "magnetic_order": "none"}, "notes_on_the_results": {"notes": ["The plasma frequency is 4.45 eV in the ab plane and 2.84 along c, with a root mean square of 3.99. On their own k-mesh, these sums have 0.45 states per eV and atom at the Fermi level.", "The resistivity times λ is 13.8 × 10⁻¹⁶ Ω m² in the ab plane and 33.9 along c, with a harmonic mean of 17.2."]}, "run_times": {"this_property": ["r²SCAN single point with band energies (10 atoms, 256 k-points, bands at 50 k-points): 45 s on 4 vCPUs (Intel Xeon).", "r²SCAN single point with band energies, 4 runs (10 atoms, 256 k-points): from 23 s (bands at 105 k-points) to 55 s (bands at 320 k-points) on 16 vCPUs (Intel Xeon), summing to 2.5 min.", "BoltzTraP2, band interpolation and Boltzmann transport, 3 runs (10 atoms, 7 bands): from 4 s (50 irreducible k-points) to 5 s (252 irreducible k-points) on 4 vCPUs (AMD EPYC), summing to 13 s.", "Together these used 44 vCPU-minutes."]}}